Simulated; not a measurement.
{"formula": "Al2O3", "space_group": "R-3c", "property": "a dopant's or impurity's charge states, levels and formation energy", "of": {"defect": "C on Al's site"}, "series": ["Guests on Al's site in Al2O3 (R-3c)", "C on Al's site in different crystals"], "results": {"r²SCAN": {"method": {"name": "r²SCAN supercell at one k-point, searched from several starting structures in PBEsol, corrected for its size, and set against HSE06's band edges, with the energies of the states that are stable or nearly so from a larger supercell of 190 atoms", "program": "VASP 6.6.1 for the supercells and the alignment of the band edges, and our DFT code for the host's permittivities, gap in HSE06 and competing phases, with our own scripts for the search, the relaxations and the size correction", "known_error": "As it's run here, 16 levels of single donors were 0.12 eV from measured ones on average, or 39% of their mean depth. It gave no value for 4 more, which may be the harder ones. The tests of the method as it's run here weren't blind: the calculation, and our rules for which values count, were refined after results on those cases had been seen, though nothing was fitted to them. With earlier builds and no larger supercell, a blind test missed our pass mark on 20 donors, whose depths were 0.15 eV from measured ones on average (75% of the mean depth). Formation energies were checked only for 8 interstitial 3d metals in Si, and were 0.43 eV (16%) from measured ones on average, and mostly too low.", "formation_energies": "They are VASP's, all lowered by 0.30 eV, which is our DFT code's difference from it on single points at a charge of +1, each with its own elements. That is because VASP's PAW files here are lighter. At a charge of −1 the shifted energy still lies about 0.18 eV below our DFT code's. The codes' difference can change with the guest's valence and bonds, so at another charge most of that shift may not apply."}, "values": {"host_band_gap_in_HSE06_eV": 8.11, "stable_charges": null, "transition_levels": [{"charges": "+1/0", "above_valence_band_eV": 4.51, "below_conduction_band_eV": 3.6}, {"charges": "0/-1", "above_valence_band_eV": 5.17, "below_conduction_band_eV": 2.94}, {"charges": "-1/-3", "above_valence_band_eV": null, "below_conduction_band_eV": null}, {"charges": "-3/-4", "above_valence_band_eV": null, "below_conduction_band_eV": null}, {"charges": "-4/-5", "above_valence_band_eV": 6.86, "below_conduction_band_eV": 1.25}], "formation_energy_with_fermi_level_at_valence_band_top_eV": {"+1": 0.03, "0": 4.54, "-1": 9.71, "-2": 15.96, "-3": null, "-4": 27.96, "-5": 34.81}, "formation_energy_with_fermi_level_in_mid_gap_eV": 4.08, "growth_for_these_energies": {"favours_the_defect": "most", "chemical_potentials_from_elements_at_0_K_eV": {"C": 0.0, "Al": -5.2}, "in_equilibrium_with": ["elemental C", "solid CO₂ from the Materials Project"]}, "unpaired_electrons": {"+1": 0, "0": 1, "-1": 0, "-3": 0, "-4": 1, "-5": 0}}, "bader_charges": {"method": "Bader's partition of r²SCAN's density in our DFT code, on VASP's structures and spins, in units of e. They are usually much smaller than formal charges.", "by_the_cell's_charge": {"+1": {"guest": 2.35, "atom_that_it_replaces": 2.6, "nearest_neighbours": [{"element": "O", "count": 3, "mean_charge": -1.4, "in_the_perfect_crystal": -1.73}]}, "0": {"guest": 1.63, "atom_that_it_replaces": 2.6, "nearest_neighbours": [{"element": "O", "count": 3, "mean_charge": -1.44, "in_the_perfect_crystal": -1.73}]}, "−1": {"guest": 0.77, "atom_that_it_replaces": 2.6, "nearest_neighbours": [{"element": "O", "count": 3, "mean_charge": -1.42, "in_the_perfect_crystal": -1.73}]}, "−4": {"guest": -1.13, "atom_that_it_replaces": 2.6, "nearest_neighbours": [{"element": "O", "count": 1, "mean_charge": -1.39, "in_the_perfect_crystal": -1.73}]}, "−5": {"guest": -1.85, "atom_that_it_replaces": 2.6, "nearest_neighbours": [{"element": "O", "count": 1, "mean_charge": -1.43, "in_the_perfect_crystal": -1.73}]}}}, "second_code": {"method": "Our DFT code repeated the stable states in r²SCAN as single points on VASP's structures and spins, with its own PAW files and its own energies of the elements. It then searched each for a lower electronic state, with the spin free and the atoms held. The structures, the band edges, any change in a larger supercell and any hydrogen-like estimate are taken from the first calculation, so those aren't checked.", "levels_above_valence_band": {"(+1/0)": {"VASP_eV": 4.51, "dft_eV": 4.67, "difference_as_percent_of_the_gap": 2.0}, "(0/−1)": {"VASP_eV": 5.17, "dft_eV": 5.18, "difference_as_percent_of_the_gap": 0.2}, "(−4/−5)": {"VASP_eV": 6.86, "dft_eV": 6.83, "difference_as_percent_of_the_gap": -0.3}}, "formation_energy_from_the_elements_in_mid_gap": {"VASP_eV": 9.59, "dft_eV": 9.29, "difference_as_percent": -3.1}, "search_by_charge": {"+1": "It found no state more than 0.05 eV lower.", "0": "It found no state more than 0.05 eV lower.", "−1": "It found no state more than 0.05 eV lower.", "−4": "It found no state more than 0.05 eV lower.", "−5": "It found no state more than 0.05 eV lower."}}, "g0w0": {"method": "Our DFT code ran G₀W₀ from r²SCAN, without spin–orbit coupling, on the host's own cell, with a k-mesh of 3×3×3, and on the defect's closed shells, with the supercell's 80 sites and one k-point. A closed shell's quasiparticle gives the level with the atoms held, and our own code corrects that for the cell's size, taking its charge as a point. VASP's energy of the relaxation that follows is added where an electron leaves, and subtracted where one arrives. A level that takes several electrons at once is the mean of its steps. These levels weren't converged in the cell's size or checked against measurements, and a d or f level can depend strongly on the functional from which G₀W₀ starts.", "host's_gap_eV": 9.68, "levels": {"(+1/0)": {"r²SCAN's_level_as_percent_of_HSE06's_gap": 56, "G₀W₀'s_level_above_its_valence_band_eV": 5.41, "as_percent_of_its_gap": 56, "steps": [{"from_charge": 1, "to_charge": 0, "G₀W₀'s_level_with_the_atoms_held_eV": 7.24, "r²SCAN's_relaxation_energy_eV": 1.76, "change_in_a_larger_supercell_eV": -0.07}]}, "(0/−1)": {"r²SCAN's_level_as_percent_of_HSE06's_gap": 64, "G₀W₀'s_level_above_its_valence_band_eV": 5.71, "as_percent_of_its_gap": 59, "steps": [{"from_charge": -1, "to_charge": 0, "G₀W₀'s_level_with_the_atoms_held_eV": 3.19, "r²SCAN's_relaxation_energy_eV": 2.59, "change_in_a_larger_supercell_eV": -0.07}]}, "(−4/−5)": {"r²SCAN's_level_as_percent_of_HSE06's_gap": 85, "G₀W₀'s_level_above_its_valence_band_eV": 7.5, "as_percent_of_its_gap": 77, "steps": [{"from_charge": -5, "to_charge": -4, "G₀W₀'s_level_with_the_atoms_held_eV": 6.0, "r²SCAN's_relaxation_energy_eV": 1.43, "change_in_a_larger_supercell_eV": 0.07}]}}}}, "HSE06": {"method": {"name": "HSE06 supercell at one k-point, with the atoms relaxed from where r²SCAN left them after a search in PBEsol, and corrected for its size, with r²SCAN's changes of energy in a larger supercell of 190 atoms", "program": "Our DFT code, after the semilocal runs in VASP 6.6.1, with our own scripts for the search, the relaxations and the size correction", "known_error": "As it's run here, 19 levels of single donors were 0.10 eV from measured ones on average, or 32% of their mean depth. It gave no value for 1 more, which may be the harder ones. The tests of the method as it's run here weren't blind: the calculation, and our rules for which values count, were refined after results on those cases had been seen, though nothing was fitted to them. With an earlier build of VASP, no larger supercell and the atoms held, a blind test missed our pass mark on 20 donors, whose depths were 0.13 eV from measured ones on average (59% of the mean depth)."}, "values": {"host_band_gap_eV": 8.12, "stable_charges": null, "transition_levels": [{"charges": "+1/0", "above_valence_band_eV": 4.76, "below_conduction_band_eV": 3.36}, {"charges": "0/-1", "above_valence_band_eV": 5.02, "below_conduction_band_eV": 3.1}, {"charges": "-1/-4", "above_valence_band_eV": null, "below_conduction_band_eV": null}, {"charges": "-4/-5", "above_valence_band_eV": 6.68, "below_conduction_band_eV": 1.44}], "capture_of_a_carrier": {"charge_before": 0, "captures": "hole", "zero_phonon_line_eV": 4.76, "relaxation_energy_eV": 2.2, "mean_phonon_energy_meV": 94, "huang_rhys_factor": 23.5, "classical_barrier_to_nonradiative_capture_eV": 0.74, "emission_peak_if_radiative_eV": 2.56, "emission_width_at_300_K_eV": 1.1}}}, "DD-RSH-CAM": {"method": {"name": "DD-RSH-CAM supercell at one k-point, with the atoms relaxed from where r²SCAN left them after a search in PBEsol, and corrected for its size, with r²SCAN's changes of energy in a larger supercell of 190 atoms", "program": "Our DFT code, after the semilocal runs in VASP 6.6.1, with our own scripts for the search, the relaxations and the size correction", "known_error": "As it's run here, 20 levels of single donors were 0.15 eV from measured ones on average, or 50% of their mean depth, and mostly too deep. The tests of the method as it's run here weren't blind: the calculation, and our rules for which values count, were refined after results on those cases had been seen, though nothing was fitted to them. With an earlier build of VASP, no larger supercell and the atoms held, a blind test missed our pass mark on 17 donors, whose depths were 0.19 eV from measured ones on average (79% of the mean depth)."}, "values": {"host_band_gap_eV": 9.99, "stable_charges": null, "transition_levels": [{"charges": "+1/0", "above_valence_band_eV": 6.2, "below_conduction_band_eV": 3.79}, {"charges": "0/-1", "above_valence_band_eV": 6.44, "below_conduction_band_eV": 3.55}, {"charges": "-1/-4", "above_valence_band_eV": null, "below_conduction_band_eV": null}, {"charges": "-4/-5", "above_valence_band_eV": 7.95, "below_conduction_band_eV": 2.04}], "capture_of_a_carrier": {"charge_before": 0, "captures": "hole", "zero_phonon_line_eV": 6.2, "relaxation_energy_eV": 2.49, "mean_phonon_energy_meV": 101, "huang_rhys_factor": 24.8, "classical_barrier_to_nonradiative_capture_eV": 1.38, "emission_peak_if_radiative_eV": 3.71, "emission_width_at_300_K_eV": 1.2}}}}, "formation_energy_from_the_elements_in_mid_gap": {"about": "The guest comes from its element at 0 K, and any atom that it replaces returns to its own, so no compound limits their chemical potentials. The Fermi level is in the middle of HSE06's gap, and each method has its own lowest charge there. The elements have r²SCAN's structures and magnetic orders in each method, but for weak moments and moves worth under 0.05 eV, and any change that r²SCAN found in a larger supercell is added in each. Unless it's noted otherwise, the r²SCAN and rev-vdW-DF2 values are VASP's, shifted by our DFT code's difference from it on single points in r²SCAN. The HSE06 value comes from the same code and supercells as its levels, with no dispersion forces. The rev-vdW-DF2 value comes from single points in VASP on r²SCAN's structures and spins, at each charge within 0.5 eV of the lowest in r²SCAN. HSE06's and rev-vdW-DF2's formation energies haven't been checked against measurements. The shift of VASP's values is 0.30 eV downwards.", "r²SCAN": {"program": "VASP, shifted towards our DFT code", "charge": 1, "energy_eV": 9.29}, "HSE06": {"no_value": "It isn't settled in this method."}, "rev-vdW-DF2": {"program": "VASP, shifted towards our DFT code", "charge": 1, "energy_eV": 8.76}, "agreement": {"on_the_sign": "they agree", "spread_eV": 0.53, "spread_as_percent_of_the_mean_size": 6}}, "explaining_quantities": {"about": "These are for the first supercell, and the charges that came out stable, except those whose energy is only an estimate. Each functional relaxes from the last one's structure, and stops once it's predicted to gain under 8 meV more (16 in r²SCAN, after its first step), so distances may be a few hundredths of an Å off its own minimum, or still the last one's. One k-point can split bonds that should be equal, by as much as 6% for a soft centre in a narrow gap, and so a splitting of that size doesn't show a real distortion. A guest's move off its site may be false too. Orbitals are Kohn–Sham ones at the supercell's one k-point, which misses the band edges, and count from that functional's own valence-band top with no correction for the cell's charge, so they aren't transition levels. The nearest atoms needn't all be bonded.", "host_band_edges_on_r²SCAN's_structure_with_the_mean_potentials_aligned": {"r²SCAN": {"valence_band_top_eV": 0.0, "conduction_band_bottom_eV": 7.15}, "HSE06": {"valence_band_top_eV": -0.88, "conduction_band_bottom_eV": 7.23}}, "host_static_permittivity_in_r²SCAN_principal_values": [9.4, 9.4, 11.4], "r²SCAN": {"moments_and_shares": "within VASP's atomic spheres", "nearest_atoms_of_the_replaced_atom_Å": {"O": [1.86, 1.86, 1.86, 1.97, 1.97, 1.97]}, "by_charge": {"+1": {"is_settled": false, "no_atom_moved_in_this_functional": true, "nearest_atoms_Å": {"O": [1.3, 1.3, 1.31, 2.74, 2.74, 2.74]}, "guest_off_its_site_Å": 0.83, "largest_move_of_a_host_atom_Å": 0.37, "the_cell's_moment_μB": 0, "highest_filled_orbital": {"eV": 0.6, "percent_on_the_guest": 0}, "lowest_empty_orbital": {"eV": 4.73, "percent_on_the_guest": 57}}, "0": {"is_settled": false, "no_atom_moved_in_this_functional": true, "nearest_atoms_Å": {"O": [1.4, 1.4, 1.41, 2.61, 2.61, 2.61]}, "guest_off_its_site_Å": 0.64, "largest_move_of_a_host_atom_Å": 0.29, "the_cell's_moment_μB": 1, "moment_on_the_guest_μB": 0.51, "highest_filled_orbital": {"eV": 3.18, "percent_on_the_guest": 53}, "lowest_empty_orbital": {"eV": 6.72, "percent_on_the_guest": 63}}, "-1": {"is_settled": false, "nearest_atoms_Å": {"O": [1.5, 1.5, 1.5, 2.45, 2.45], "Al": [2.12]}, "guest_off_its_site_Å": 1.43, "largest_move_of_a_host_atom_Å": 0.3, "the_cell's_moment_μB": 0, "highest_filled_orbital": {"eV": 2.67, "percent_on_the_guest": 42}, "lowest_empty_orbital": {"eV": 7.83, "percent_on_the_guest": 11}}, "-4": {"is_settled": false, "nearest_atoms_Å": {"O": [1.37, 2.54], "Al": [1.94, 1.98, 2.0, 2.22]}, "guest_off_its_site_Å": 1.71, "largest_move_of_a_host_atom_Å": 1.87, "the_cell's_moment_μB": 1, "moment_on_the_guest_μB": 0.33, "highest_filled_orbital": {"eV": 3.42, "percent_on_the_guest": 31}, "lowest_empty_orbital": {"eV": 5.31, "percent_on_the_guest": 42}}, "-5": {"is_settled": false, "nearest_atoms_Å": {"O": [1.49, 2.59], "Al": [1.91, 1.94, 1.95, 1.99]}, "guest_off_its_site_Å": 1.76, "largest_move_of_a_host_atom_Å": 1.96, "the_cell's_moment_μB": 0, "highest_filled_orbital": {"eV": 3.86, "percent_on_the_guest": 39}, "lowest_empty_orbital": {"eV": 8.23, "percent_on_the_guest": 1}}}}, "HSE06": {"moments_and_shares": "Hirshfeld's and Voronoi's, in our DFT code", "nearest_atoms_of_the_replaced_atom_Å": {"O": [1.86, 1.86, 1.86, 1.97, 1.97, 1.97]}, "by_charge": {"+1": {"is_settled": false, "nearest_atoms_Å": {"O": [1.3, 1.3, 1.3, 2.74, 2.74, 2.74]}, "guest_off_its_site_Å": 0.83, "largest_move_of_a_host_atom_Å": 0.37, "the_cell's_moment_μB": 0, "highest_filled_orbital": {"eV": 0.49, "percent_on_the_guest": 0}, "lowest_empty_orbital": {"eV": 6.22, "percent_on_the_guest": 48}}, "0": {"is_settled": false, "nearest_atoms_Å": {"O": [1.4, 1.4, 1.4, 2.62, 2.62, 2.62]}, "guest_off_its_site_Å": 0.64, "largest_move_of_a_host_atom_Å": 0.29, "the_cell's_moment_μB": 1, "moment_on_the_guest_μB": 0.58, "highest_filled_orbital": {"eV": 3.42, "percent_on_the_guest": 51}, "lowest_empty_orbital": {"eV": 7.66, "percent_on_the_guest": 56}}, "-1": {"is_settled": false, "nearest_atoms_Å": {"O": [1.49, 1.49, 1.49, 2.45, 2.45], "Al": [2.11]}, "guest_off_its_site_Å": 1.43, "largest_move_of_a_host_atom_Å": 0.31, "the_cell's_moment_μB": 0, "highest_filled_orbital": {"eV": 2.72, "percent_on_the_guest": 43}, "lowest_empty_orbital": {"eV": 8.85, "percent_on_the_guest": 5}}, "-4": {"is_settled": false, "nearest_atoms_Å": {"O": [1.35, 2.54], "Al": [1.94, 1.97, 2.01, 2.27]}, "guest_off_its_site_Å": 1.69, "largest_move_of_a_host_atom_Å": 1.88, "the_cell's_moment_μB": 1, "moment_on_the_guest_μB": 0.46, "highest_filled_orbital": {"eV": 3.55, "percent_on_the_guest": 37}, "lowest_empty_orbital": {"eV": 6.48, "percent_on_the_guest": 47}}, "-5": {"is_settled": false, "nearest_atoms_Å": {"O": [1.48, 2.61], "Al": [1.92, 1.94, 1.96, 2.0]}, "guest_off_its_site_Å": 1.75, "largest_move_of_a_host_atom_Å": 1.97, "the_cell's_moment_μB": 0, "highest_filled_orbital": {"eV": 3.98, "percent_on_the_guest": 46}, "lowest_empty_orbital": {"eV": 9.2, "percent_on_the_guest": 1}}}}, "DD-RSH-CAM": {"moments_and_shares": "Hirshfeld's and Voronoi's, in our DFT code", "nearest_atoms_of_the_replaced_atom_Å": {"O": [1.86, 1.86, 1.86, 1.97, 1.97, 1.97]}, "by_charge": {"+1": {"is_settled": false, "nearest_atoms_Å": {"O": [1.28, 1.28, 1.28, 2.73, 2.73, 2.73]}, "guest_off_its_site_Å": 0.86, "largest_move_of_a_host_atom_Å": 0.39, "the_cell's_moment_μB": 0, "highest_filled_orbital": {"eV": 0.43, "percent_on_the_guest": 0}, "lowest_empty_orbital": {"eV": 8.85, "percent_on_the_guest": 47}}, "0": {"is_settled": false, "nearest_atoms_Å": {"O": [1.39, 1.39, 1.39, 2.64, 2.65, 2.65]}, "guest_off_its_site_Å": 0.65, "largest_move_of_a_host_atom_Å": 0.3, "the_cell's_moment_μB": 1, "moment_on_the_guest_μB": 0.59, "highest_filled_orbital": {"eV": 3.6, "percent_on_the_guest": 51}, "lowest_empty_orbital": {"eV": 10.13, "percent_on_the_guest": 53}}, "-1": {"is_settled": false, "nearest_atoms_Å": {"O": [1.46, 1.47, 1.47, 2.45, 2.45], "Al": [2.06]}, "guest_off_its_site_Å": 1.44, "largest_move_of_a_host_atom_Å": 0.34, "the_cell's_moment_μB": 0, "highest_filled_orbital": {"eV": 3.13, "percent_on_the_guest": 43}, "lowest_empty_orbital": {"eV": 10.86, "percent_on_the_guest": 3}}, "-4": {"is_settled": false, "nearest_atoms_Å": {"O": [1.33, 2.51], "Al": [1.92, 1.97, 2.0, 2.38]}, "guest_off_its_site_Å": 1.69, "largest_move_of_a_host_atom_Å": 1.88, "the_cell's_moment_μB": 1, "moment_on_the_guest_μB": 0.48, "highest_filled_orbital": {"eV": 4.05, "percent_on_the_guest": 40}, "lowest_empty_orbital": {"eV": 8.9, "percent_on_the_guest": 46}}, "-5": {"is_settled": false, "nearest_atoms_Å": {"O": [1.45, 2.59], "Al": [1.92, 1.93, 1.96, 2.06]}, "guest_off_its_site_Å": 1.76, "largest_move_of_a_host_atom_Å": 1.99, "the_cell's_moment_μB": 0, "highest_filled_orbital": {"eV": 4.39, "percent_on_the_guest": 48}, "lowest_empty_orbital": {"eV": 11.16, "percent_on_the_guest": 1}}}}}, "structure": {"host": {"relaxed_in": "r²SCAN", "relaxed_by": "our DFT code", "cell": {"a": 4.759, "c": 12.996}, "sites": [["Al", "12c", 0, 0, 0.1481], ["O", "18e", 0.3064, 0, 0.25]], "starting_structure": "a measured one from the Crystallography Open Database"}, "defect_in_r²SCAN": {"supercell_vectors_Å": [[-4.759, -8.244, 0.0], [-9.519, 0.0, 0.0], [-4.759, -2.748, -8.664]], "the_16_nearest_atoms_from_the_guest_by_charge_Å": {"+1, not settled": [["O", -1.3, 0.01, -0.03], ["O", 0.64, -1.14, -0.03], ["O", 0.66, 1.12, -0.03], ["O", -0.76, 1.48, -2.19], ["O", -0.79, 1.33, 2.27], ["O", 1.66, -0.09, -2.19], ["O", -0.76, -1.35, 2.27], ["O", 1.55, 0.01, 2.27], ["O", -0.9, -1.4, -2.19], ["Al", -0.06, 2.78, -0.91], ["Al", 2.44, -1.34, -0.91], ["Al", -2.38, -1.45, -0.91], ["Al", -2.32, 1.43, 1.41], ["Al", 0.0, 0.0, -3.06], ["Al", 2.4, 1.29, 1.41], ["Al", -0.08, -2.73, 1.41]], "0, not settled": [["O", 0.63, -1.22, -0.26], ["O", 0.75, 1.16, -0.25], ["O", -1.38, 0.07, -0.26], ["O", 1.56, 0.01, 2.09], ["O", -0.77, -1.35, 2.09], ["O", -0.79, 1.35, 2.09], ["O", 1.66, -0.1, -2.4], ["O", -0.74, 1.49, -2.4], ["O", -0.92, -1.38, -2.4], ["Al", -0.05, -2.68, 1.18], ["Al", 2.34, 1.29, 1.18], ["Al", -2.29, 1.39, 1.18], ["Al", -2.37, -1.4, -1.08], ["Al", -0.03, 2.75, -1.08], ["Al", 2.4, -1.35, -1.08], ["Al", 0.0, 0.0, 3.11]], "-1, not settled": [["O", -1.42, 0.08, 0.48], ["O", 0.65, -1.27, 0.48], ["O", 0.78, 1.19, 0.48], ["Al", 0.0, 0.0, -2.12], ["O", -0.98, -1.51, -1.66], ["O", -0.82, 1.61, -1.66], ["O", 1.8, -0.1, -1.66], ["Al", -2.38, -1.42, -0.3], ["Al", -0.04, 2.77, -0.3], ["Al", 2.42, -1.35, -0.3], ["Al", -0.02, -2.79, -0.77], ["Al", -2.41, 1.42, -0.77], ["Al", 2.43, 1.38, -0.77], ["O", -1.46, -2.76, 0.59], ["O", 3.12, 0.11, 0.59], ["O", -1.65, 2.64, 0.59]], "-4, not settled": [["O", -0.85, 0.89, 0.61], ["Al", 1.44, 0.03, 1.31], ["Al", -0.97, -1.2, -1.23], ["Al", 1.45, 0.2, -1.36], ["Al", -1.11, 1.68, -0.93], ["O", 2.26, -1.16, -0.08], ["O", 0.7, -1.35, -2.14], ["O", 0.6, -1.21, 2.28], ["O", 2.2, 1.47, -0.12], ["O", -0.24, -2.73, -0.22], ["O", -1.72, 0.32, -2.14], ["O", 0.49, 1.56, -2.24], ["O", 0.8, 1.67, 2.09], ["O", -2.65, -1.06, -0.22], ["O", -1.93, 0.05, 2.41], ["Al", 1.46, -2.59, -0.93]], "-5, not settled": [["O", -0.93, 0.82, 0.82], ["Al", -0.91, -1.28, -1.09], ["Al", 1.44, -0.08, 1.3], ["Al", 1.43, 0.21, -1.31], ["Al", -0.99, 1.52, -0.82], ["O", 0.74, -1.41, -2.05], ["O", 2.3, -1.23, 0.0], ["O", 2.28, 1.42, -0.08], ["O", -1.69, 0.22, -2.12], ["O", 0.63, -1.28, 2.33], ["O", 0.87, 1.6, 2.13], ["O", 0.58, 1.51, -2.3], ["O", -0.19, -2.85, -0.15], ["O", -2.62, -1.15, -0.16], ["O", -0.14, 3.03, -0.07], ["Al", -0.85, 1.32, 2.64]]}}}, "notes": {"on all the methods": ["Charges from +1 to −5 were calculated, in a supercell of 80 atoms whose images lie 9.5 Å apart. There, at one mean-value k-point, away from Γ, VASP relaxed 126 defect structures with PBEsol, and then, with r²SCAN, the best at each charge that the defect held. A relaxation stops, often at its first step in the second functional, once it is predicted to gain under 4 meV more in the first or 8 meV in the second (16 after its first step), and that gain is counted. One that runs out of steps may have up to 50 meV left. The size correction (after Kumagai and Oba) uses a static permittivity of 9.4 to 11.4 by axis. Of the structures in PBEsol, 76 began from random distortions, at charges of +1, 0, −1, −2, −3, −4 and −5. Where PBEsol left other forms near the best there, the lowest few were relaxed in r²SCAN too. Last, eleven in PBEsol began from the best structure of a nearby charge, which led to a lower state at a charge of −1. That stage, with its finds carried to nearby charges, lowered the first supercell's own state by 0.31 eV at −1. Since the first supercell's size can decide between close structures, one more of them, at a charge of 0, was relaxed in r²SCAN in a larger one too. No clearly lower state came of that.", "Only the nearest neighbours are listed, so longer bonds may be left out.", "Every value leaves out spin–orbit coupling, which in r²SCAN hardly changes the host's gap.", "The host was relaxed with its symmetry kept. On a coarser k-mesh that both codes took, VASP's gap with the supercell's PAW files differs from our DFT code's in HSE06 by −0.025 eV (−0.3%), and in DD-RSH-CAM by −0.117 eV (−1.2%). The conduction-band bottom is set by our DFT code's gap, so depths below it from VASP's cells would change by as much against VASP's own.", "DD-RSH-CAM's share of exact exchange comes from the electronic permittivity in r²SCAN, and wasn't made self-consistent. Fitted to the screening in the random-phase approximation on r²SCAN's bands, its inverse range is 1.56 Å⁻¹.", "The search can still miss a lower structure. In 91 settled defects of a random sample, twelve further random starting structures at each charge that they held lowered the least energy at some Fermi level by over 0.1 eV in 11, in r²SCAN's first supercell. The median of those falls was 0.4 eV (17% of the gap), and the largest 1.9 eV. Counting unstable charges too, 27 of 424 states fell by over 0.1 eV. This record's values include no such further random structures.", "At a charge of −1, the search's last stage replaced its earlier state, for a gain of under 0.5 eV. That earlier state could still be the lower in a larger supercell or a hybrid.", "To scale any error here, 0.1 eV is 1.2% of this crystal's gap in HSE06. The tests and other runs of ours that the methods' notes cite mostly used earlier builds of the programs."], "on r²SCAN": ["Aligned by the mean electrostatic potential, HSE06's valence-band top lies 0.88 eV below r²SCAN's, and its conduction-band bottom 0.07 eV above r²SCAN's, whose gap is 7.15 eV with the supercell's settings. Unless it is said below, a deep level stays put while those edges move, so its depth changes by that edge's shift.", "With r²SCAN, VASP also relaxed the states that are stable or nearly so in a larger supercell, of 190 atoms whose images lie 12.7 Å apart, and corrected them likewise. That changed their energies by +0.06 eV at +1, −0.01 eV at 0, −0.08 eV at −1, −0.11 eV at −2, −0.14 eV at −3, +0.08 eV at −4 and +0.15 eV at −5. The results include those changes, while the structures and the relaxation that follows a capture are the first cell's. Any other charge takes the change of the nearest one that was repeated. Counting from the valence-band top, the first cell alone gave (+1/0) at 4.59 eV; (0/−1) at 5.23 eV; (−1/−4) at 6.03 eV; (−4/−5) at 6.78 eV. Not all of that is settled.", "At a charge of +1, it has 3 O at 1.30 Å, where Al had 6 O at 1.86 to 1.97 Å (of which 3 O are now 2.75 Å away), and lies 0.8 Å off the site. At a charge of −1, it has 3 O at 1.50 Å, where Al had 6 O at 1.86 to 1.97 Å (of which 3 O are now 3.26 Å away), and lies 1.4 Å off the site. At a charge of −4, with one unpaired electron and 75% of the atoms' spin on one C and one O, it has 1 O at 1.37 Å, where Al had 6 O at 1.86 to 1.97 Å (of which 5 O are now 2.65 to 3.79 Å away), and lies 1.7 Å off the site, and one Al atom has moved 1.9 Å towards the defect's site. At a charge of −5, it has 1 O at 1.49 Å, where Al had 6 O at 1.86 to 1.97 Å (of which 5 O are now 2.74 to 3.86 Å away), and lies 1.8 Å off the site, and one Al atom has moved 2.0 Å towards the defect's site.", "At a charge of −3 it or the atoms near it can rearrange, but the best such structure that was found misses being stable by 0.24 eV where it comes nearest: it has 1 O at 1.28 Å, where Al had 6 O at 1.86 to 1.97 Å (of which 5 O are now 2.50 to 3.85 Å away), and lies 1.8 Å off the site, and one O atom has moved 1.0 Å off its site.", "Of that relaxation, 0.50 eV is the correction for the cell's size, mostly for the ions' polarisation beyond it. The motion and its forces are only those within the cell. By the forces that set off that motion, the phonons' mean energy is 85 meV, and so the Huang–Rhys factor is 22. That makes the band 0.94 eV wide at half its height in the cold, and 0.98 eV at 300 K. The two states' parabolas cross 0.90 eV up, which is the classical barrier to capture without light. Any error in HSE06's gap passes into these energies. Stiff modes rule the phonons' mean energy, so the Huang–Rhys factor is a lower bound. The hole is taken from its band's edge, though by this method it first traps itself in this crystal, by 0.80 eV, which would lower the zero-phonon line by as much. In our tests of an earlier version of this method in GaN, emission peaks were 0.15 to 0.9 eV too low, or 4 to 26% of its gap.", "At a charge of −5 the correction for the cell's size is 5.0 eV. It takes the charge as a point, and hasn't been tested here at so high a charge, so what rests on that state is less sure than usual.", "The closed shell at a charge of −3 came out unstable beside a stable open one, from whose structure it may not have been started. So a lower form or spin of it may have been missed, and its energy and levels aren't settled.", "These numbers aren't settled, and are only for information. The charges that came out stable are +1, 0, −1, −4 and −5. With the Fermi level at the valence-band top, the formation energy came out at 22.11 eV at a charge of −3. Counted from the valence-band top, the runs put the level (−1/−4) at 6.08 eV.", "O₂ is taken as no richer than at 1000 K and 1 bar, and all else is at 0 K. With the Fermi level less than 1.15 eV below the conduction-band bottom its energy is below zero, so it would form until it had pushed the Fermi level back.", "The size correction reaches 5.0 eV in the first supercell, so the energy at a charge of −3, −4 and −5 is less sure. HSE06 often makes so wide a gap too narrow, by a few tenths of an eV or, in the widest, by over 2 eV, so levels may lie further from one edge or both than is given, and one just inside the true gap may be missed. The edges' error also passes into the formation energies of charged states, and of those with a shallow or localised carrier.", "The chemical potentials rest on energies at 0 K in r²SCAN, by our DFT code, of the elements, the host and any competing phases, each relaxed within its symmetry and searched for lower magnetic states in small cells. Those phases were picked from lists of known and predicted crystals by earlier calculations and learned potentials' estimates, so one may have been missed. Unmeasured cells that seem to be only the host with a little of the guest weren't counted.", "The potentials depend on a compound that is made of molecules, and is counted as a solid at 0 K. If it's a gas in a real growth, the defect's cost could differ by an eV or more."], "on HSE06": ["Our DFT code then relaxed the perfect cell and seven of the defect's structures in HSE06, on the same lattice. The perfect cell's atoms hardly moved. The valence-band top and the gap of 8.12 eV are HSE06's by our DFT code for the crystal's own cell, whose atoms were relaxed likewise, but on a k-mesh and with its symmetry kept. That widened the gap by 0.01 eV.", "The study in r²SCAN has these doubts. The closed shell at a charge of −3 came out unstable beside a stable open one, from whose structure it may not have been started. So a lower form or spin of it may have been missed, and its energy and levels aren't settled. The hybrid started only from its structures, so a level beside a charge of −3 isn't settled here either.", "At each structure's end our DFT code searched for a lower electronic state, with the net spin free. The atoms were held in that search, so it can miss a state that is lower only once they have moved. For the states that count it found none more than 0.03 eV lower.", "With r²SCAN, VASP also relaxed the states that are stable or nearly so in a larger supercell, of 190 atoms whose images lie 12.7 Å apart, and corrected them likewise. That changed their energies by +0.06 eV at +1, −0.01 eV at 0, −0.08 eV at −1, −0.11 eV at −2, −0.14 eV at −3, +0.08 eV at −4 and +0.15 eV at −5. HSE06 wasn't run in that cell, and its energies at those charges are given the same changes. Any other charge takes the change of the nearest one that was repeated.", "As the Fermi level rises through the gap, the defect's charge seems to go from +1 to 0, then −1, then −4, then −5. (+1/0) lies 4.76 eV above the valence-band top and 3.36 eV below the conduction-band bottom. (0/−1) lies 5.02 eV above the valence-band top and 3.10 eV below the conduction-band bottom. (−1/−4) isn't settled, and came out 6.02 eV above the valence-band top and 2.10 eV below the conduction-band bottom. It takes more than one electron at once (negative U), and there the charge −2 lies 0.22 eV higher and −3 lies 0.19 eV higher. (−4/−5) lies 6.68 eV above the valence-band top and 1.44 eV below the conduction-band bottom.", "Not all of that study's levels are settled.", "At a charge of +1, it has 3 O at 1.30 Å, where Al had 6 O at 1.86 to 1.97 Å (of which 3 O are now 2.76 Å away), and lies 0.8 Å off the site. At a charge of 0, with one unpaired electron and 58% of the atoms' spin on one C, it has 3 O at 1.40 Å, where Al had 6 O at 1.86 to 1.97 Å (of which 3 O are now 2.62 Å away), and lies 0.6 Å off the site. At a charge of −1, it has 3 O at 1.49 Å, where Al had 6 O at 1.86 to 1.97 Å (of which 3 O are now 3.26 Å away), and lies 1.4 Å off the site. At a charge of −4, with one unpaired electron and 66% of the atoms' spin on one C and one O, it has 1 O at 1.35 Å, where Al had 6 O at 1.86 to 1.97 Å (of which 5 O are now 2.64 to 3.77 Å away), and lies 1.7 Å off the site, and one Al atom has moved 1.9 Å towards the defect's site. At a charge of −5, it has 1 O at 1.48 Å, where Al had 6 O at 1.86 to 1.97 Å (of which 5 O are now 2.73 to 3.85 Å away), and lies 1.8 Å off the site, and one Al atom has moved 2.0 Å towards the defect's site.", "At a charge of −3 it can rearrange, but the best such structure that was found misses being stable by 0.19 eV where it comes nearest: it has 1 O at 1.26 Å, where Al had 6 O at 1.86 to 1.97 Å (of which 5 O are now 2.51 to 3.85 Å away), and lies 1.8 Å off the site, and one O atom has moved 1.0 Å off its site.", "The defect's own relaxation in HSE06 gained 0.03 eV at +1, 0.01 eV at 0, 0.02 eV at −1, 0.04 eV at −2, 0.02 eV at −3, 0.04 eV at −4 and 0.02 eV at −5.", "At a charge of 0 the defect can capture a hole from the valence-band top, which frees 4.76 eV. The atoms then move, by 1.4 amu^½ Å in mass-weighted distance, and give 2.20 eV to phonons, so the emission peaks at 2.56 eV. Of that relaxation, 0.51 eV is the correction for the cell's size, mostly for the ions' polarisation beyond it. The motion and its forces are only those within the cell. By the forces that set off that motion, the phonons' mean energy is 94 meV, and so the Huang–Rhys factor is 23. That makes the band 1.07 eV wide at half its height in the cold, and 1.10 eV at 300 K. The two states' parabolas cross 0.74 eV up, which is the classical barrier to capture without light. Any error in HSE06's gap passes into these energies. Stiff modes rule the phonons' mean energy, so the Huang–Rhys factor is a lower bound. This hybrid's light, as it's calculated here, wasn't checked against measurement.", "At a charge of −5 the correction for the cell's size is 4.2 eV. It takes the charge as a point, and hasn't been tested here at so high a charge, so what rests on that state is less sure than usual.", "HSE06 often makes so wide a gap too narrow, by a few tenths of an eV or, in the widest, by over 2 eV, so levels may lie further from one edge or both than is given, and one just inside the true gap may be missed."], "on DD-RSH-CAM": ["Our DFT code then relaxed the perfect cell and seven of the defect's structures in DD-RSH-CAM, on the same lattice. The perfect cell's atoms hardly moved. The valence-band top and the gap of 9.99 eV are DD-RSH-CAM's by our DFT code for the crystal's own cell, whose atoms were relaxed likewise, but on a k-mesh and with its symmetry kept. That widened the gap by 0.01 eV. DD-RSH-CAM's share of exact exchange falls from 100% at short range to 32% at long range, which is the inverse of the crystal's electronic permittivity, and is half way between at 0.3 Å.", "The study in r²SCAN has these doubts. The closed shell at a charge of −3 came out unstable beside a stable open one, from whose structure it may not have been started. So a lower form or spin of it may have been missed, and its energy and levels aren't settled. The hybrid started only from its structures, so a level beside a charge of −3 isn't settled here either.", "At each structure's end our DFT code searched for a lower electronic state, with the net spin free. The atoms were held in that search, so it can miss a state that is lower only once they have moved. For the states that count it found none more than 0.03 eV lower.", "With r²SCAN, VASP also relaxed the states that are stable or nearly so in a larger supercell, of 190 atoms whose images lie 12.7 Å apart, and corrected them likewise. That changed their energies by +0.06 eV at +1, −0.01 eV at 0, −0.08 eV at −1, −0.11 eV at −2, −0.14 eV at −3, +0.08 eV at −4 and +0.15 eV at −5. DD-RSH-CAM wasn't run in that cell, and its energies at those charges are given the same changes. Any other charge takes the change of the nearest one that was repeated.", "As the Fermi level rises through the gap, the defect's charge seems to go from +1 to 0, then −1, then −4, then −5. (+1/0) lies 6.20 eV above the valence-band top and 3.79 eV below the conduction-band bottom. (0/−1) lies 6.44 eV above the valence-band top and 3.55 eV below the conduction-band bottom. (−1/−4) isn't settled, and came out 7.24 eV above the valence-band top and 2.75 eV below the conduction-band bottom. It takes more than one electron at once, but there the charge −2 lies 0.04 eV higher and −3 lies 0.06 eV higher, so near that a negative U isn't shown. (−4/−5) lies 7.95 eV above the valence-band top and 2.04 eV below the conduction-band bottom.", "That puts (+1/0) 3.60 eV, (0/−1) 2.94 eV, (−1/−4) 2.03 eV and (−4/−5) 1.25 eV below HSE06's conduction-band bottom. Not all of that study's levels are settled.", "At a charge of +1, it has 3 O at 1.28 Å, where Al had 6 O at 1.86 to 1.97 Å (of which 3 O are now 2.80 Å away), and lies 0.9 Å off the site. At a charge of 0, with one unpaired electron and 59% of the atoms' spin on one C, it has 3 O at 1.39 Å, where Al had 6 O at 1.86 to 1.97 Å (of which 3 O are now 2.65 Å away), and lies 0.7 Å off the site. At a charge of −1, it has 3 O at 1.47 Å, where Al had 6 O at 1.86 to 1.97 Å (of which 3 O are now 3.28 Å away), and lies 1.4 Å off the site. At a charge of −4, with one unpaired electron and 67% of the atoms' spin on one C and one O, it has 1 O at 1.33 Å, where Al had 6 O at 1.86 to 1.97 Å (of which 5 O are now 2.66 to 3.77 Å away), and lies 1.7 Å off the site, and one Al atom has moved 1.9 Å towards the defect's site. At a charge of −5, it has 1 O at 1.45 Å, where Al had 6 O at 1.86 to 1.97 Å (of which 5 O are now 2.74 to 3.87 Å away), and lies 1.8 Å off the site, and one Al atom has moved 2.0 Å towards the defect's site.", "At a charge of −3 it can rearrange, but the best such structure that was found misses being stable by 0.06 eV where it comes nearest: it has 1 O at 1.25 Å, where Al had 6 O at 1.86 to 1.97 Å (of which 5 O are now 2.55 to 3.87 Å away), and lies 1.8 Å off the site, and one O atom has moved 1.0 Å off its site.", "The defect's own relaxation in DD-RSH-CAM gained 0.11 eV at +1, 0.05 eV at 0, 0.07 eV at −1, 0.12 eV at −2, 0.08 eV at −3, 0.15 eV at −4 and 0.13 eV at −5.", "At a charge of 0 the defect can capture a hole from the valence-band top, which frees 6.20 eV. The atoms then move, by 1.5 amu^½ Å in mass-weighted distance, and give 2.49 eV to phonons, so the emission peaks at 3.71 eV. Of that relaxation, 0.54 eV is the correction for the cell's size, mostly for the ions' polarisation beyond it. The motion and its forces are only those within the cell. By the forces that set off that motion, the phonons' mean energy is 101 meV, and so the Huang–Rhys factor is 25. That makes the band 1.18 eV wide at half its height in the cold, and 1.20 eV at 300 K. The two states' parabolas cross 1.4 eV up, which is the classical barrier to capture without light. Any error in DD-RSH-CAM's gap passes into these energies. Stiff modes rule the phonons' mean energy, so the Huang–Rhys factor is a lower bound. This hybrid's light, as it's calculated here, wasn't checked against measurement.", "At a charge of −5 the correction for the cell's size is 4.2 eV. It takes the charge as a point, and hasn't been tested here at so high a charge, so what rests on that state is less sure than usual.", "In our tests on oxides of Zn, Cd or main-group metals, DD-RSH-CAM's gap was usually wider than the measured one, in nine of them by 0.7 eV on average. So this gap may be too wide, and levels may lie nearer one edge or both than is given."]}, "run_times": ["HSE06 single point, with a search for lower states, in our DFT code (80 atoms): 145 s on 8 vCPUs (AMD EPYC).", "HSE06 relaxation, with a search for lower states, in our DFT code, 7 runs (80 atoms): 12 to 33 s each on one H200.", "HSE06 band edges of the host in our DFT code (10 atoms): 10 s on 16 vCPUs (AMD EPYC).", "HSE06 relaxation of the host's own cell in our DFT code (10 atoms): 27 s on 8 vCPUs (Intel Xeon).", "HSE06 band edges of the host in our DFT code (10 atoms): 23 s on 8 vCPUs (AMD EPYC).", "HSE06 relaxation, with a search for lower states, in our DFT code (80 atoms): 170 s on 8 vCPUs (AMD EPYC).", "DD-RSH-CAM single point, with a search for lower states, in our DFT code (80 atoms): 190 s on 8 vCPUs (AMD EPYC).", "DD-RSH-CAM relaxation, with a search for lower states, in our DFT code, 7 runs (80 atoms): 11 to 41 s each on one H200.", "DD-RSH-CAM band edges of the host in our DFT code (10 atoms): 16 s on 16 vCPUs (AMD EPYC).", "DD-RSH-CAM relaxation of the host's own cell in our DFT code (10 atoms): 128 s on 8 vCPUs (Intel Xeon).", "DD-RSH-CAM band edges of the host in our DFT code (10 atoms): 110 s on 8 vCPUs (Intel Xeon).", "DD-RSH-CAM relaxation, with a search for lower states, in our DFT code (80 atoms): 478 s on 8 vCPUs (Intel Xeon).", "HSE06 single point, with a search for lower states, in our DFT code (80 atoms): 18 s on one H200.", "DD-RSH-CAM single point, with a search for lower states, in our DFT code (80 atoms): 10 s on one H200.", "HSE06 single point of a reference in our DFT code, 2 runs (1 to 4 atoms): 11 to 24 s each on 8 vCPUs (AMD EPYC).", "r²SCAN single point, with a search for lower states, in our DFT code, 6 runs (80 atoms): 37 to 84 s each on 8 vCPUs (AMD EPYC, Intel Xeon).", "r²SCAN single point of a reference in our DFT code, 2 runs (1 to 4 atoms): 3 to 4 s each on 8 vCPUs (AMD EPYC).", "G₀W₀ of the host in our DFT code (10 atoms): 29 s on 16 vCPUs (Intel Xeon).", "G₀W₀ of a doped supercell in our DFT code, 4 runs (80 atoms): 60 to 136 s each on 16 vCPUs (AMD EPYC, Intel Xeon)."]}